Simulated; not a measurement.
{"formula": "Li3Ca2USe6", "space_group": "C2/m", "property": "lattice thermal conductivity", "of": {"temperature_K": 300}, "method": {"name": "the phonons' Boltzmann equation with three-phonon, four-phonon and isotope scattering but none by spins, and wave-like tunnelling between branches, on forces from r²SCAN", "program": "The DFT code, phono3py 4.13 and FourPhonon 1.3, with our own scripts for the force constants", "known_error": "In our tests near 300 K, some in PBEsol, crystals that were too anharmonic for this method or had imaginary modes came out at 0.3 to 4 times the measured value."}, "notes": ["The crystal is taken as perfectly ordered, and any mixing of its elements on one kind of site, as in a solid solution, would usually lower the conductivity, and greatly if their masses differ widely.", "The forces are those of the antiferromagnetic state that was calculated, at 0 K. Heat that the spins carry is left out, and so is their scattering of phonons. That scattering would lower the lattice's part, above all where the spins are disordered. In our test at 300 K, MnF₂, MnO and MnTe, and NiO and Fe₂O₃ with a U, came out at 0.7 to 1.4 times their measured conductivities, but Cr₂O₃ at 3.4 times.", "An element's sites are numbered in the order in which the structure lists them.", "Wavevectors q are in the reciprocal axes of the conventional cell.", "The vibrations are calculated without spin–orbit coupling, which can shift them with such heavy atoms.", "The remaining notes are on the crystal's structure and ground state.", "A partly filled 5f shell has several states in r²SCAN, and a calculation can end in one that is up to 0.1 eV per atom above the lowest, with another gap and another ranking of the magnetic orders.", "The ground state's moments on uranium are the spins alone, without the orbital moments that spin–orbit coupling brings. The real moments on uranium, and their order, may be quite different, or they may vanish.", "r²SCAN puts the filled 5f levels of uranium too high and the empty ones too low, so the real gap may be much wider than r²SCAN's.", "With spin–orbit coupling a gap in r²SCAN is usually too narrow, so it needn't be nearer the real one than the gap without.", "r²SCAN can choose the wrong magnetic order, or give one to a crystal that really has none."], "caution": "Some of these results are doubtful; see the notes after them.", "structure": {"cell": {"a": 7.102, "b": 12.372, "c": 6.859, "beta": 109.79}, "sites": [["Li", "2a", 0, 0, 0], ["Li", "4g", 0, 0.3479, 0], ["Ca", "4h", 0, 0.1683, 0.5], ["U", "2d", 0, 0.5, 0.5], ["Se", "4i", 0.2631, 0, 0.7463], ["Se", "8j", 0.2395, 0.3431, 0.7538]], "relaxed_in": "r²SCAN", "starting_structure": "a calculated one from the Alexandria database"}, "values": {"conductivity_W_per_m_K": null}, "ground_state": {"method": "r²SCAN", "program": "dft", "energy_above_hull_meV_per_atom": 0, "magnetic_order": "antiferromagnetic"}, "notes_on_the_results": {"notes": ["The conductivity isn't settled, since at 300 K the calculated widths of its phonons are on average 11.6% of their frequencies, and we trust this perturbation theory only up to 8%. Without four-phonon scattering, whose calculated rates are unsure once they are so high, the mean width would be 3.8%. The fitted force constants give no imaginary phonon.", "The solution itself came to 1.12 W/(m K), as a mean over directions. That and the figures below may be far off, and count as no values. In our tests, crystals that were too anharmonic mostly came out at 0.4 to 0.9 times their measured conductivities, but CuI at 4 times. The force constants were fitted to the forces in 58 randomly displaced supercells, with Born charges found by perturbation theory with PBEsol+U, on the crystal as relaxed in that, with a U of 4 eV on uranium.", "By direction, the solution came to 1.26 W/(m K) along a, 1.24 along b and 0.93 along c, and its principal values are 0.84, 1.24 and 1.27. The lowest lies 8° from the normal to a and b.", "The heat capacity is 1.67 MJ/(m³ K). In displacements as large as classical thermal motion's, the cubic forces are 20% of the harmonic ones. The strongest bonds set that figure, which says little of a loosely held atom. Over all the modes, most of which carry little heat, the phonons' widths are on average 11.6% of their frequencies, and would be 3.8% without four-phonon scattering. Four-phonon collisions make 22% of the scattering of those that carry the heat.", "Half of the heat is carried by phonons below 36 cm⁻¹, and nine tenths below 95, in a spectrum that reaches 309. Half is carried by free paths of over 15 nm, in modes that hold 0.73% of the heat capacity. Half is carried by phonons that are faster than 2.1 km/s, and half by those that live longer than 6.9 ps. These medians follow whichever modes still carry the heat, so more scattering can raise them.", "By frequency, in steps of 20 cm⁻¹ from zero, the shares of the heat are 22, 35, 24, 5, 5, 3 and 1%, with 5% above 140. By branch, counted from the lowest at each wavevector, the first 6 carry 17, 42, 23, 1, 2 and 3%, and the other 30 together 11%.", "These are the 8 modes with the largest shares of the heat on this mesh of 810 wavevectors, each with its number of equivalent wavevectors, its frequency, speed and lifetime, and their joint share: branch 2 at q = (0, 1/5, 0), ×2, 13 cm⁻¹, 2.3 km/s, 120 ps, 4.8%; branch 2 at q = (1/9, 0, −1/9), ×2, 15 cm⁻¹, 2.3 km/s, 83 ps, 3.3%; branch 3 at q = (1/9, 0, 0), ×2, 21 cm⁻¹, 3.9 km/s, 24 ps, 2.6%; branch 2 at q = (0, 1/5, 1/9), ×4, 17 cm⁻¹, 2.2 km/s, 38 ps, 2.3%; branch 3 at q = (0, 1/5, 0), ×2, 20 cm⁻¹, 3.6 km/s, 22 ps, 2.1%; branch 2 at q = (1/9, 1/5, 0), ×4, 18 cm⁻¹, 2.2 km/s, 32 ps, 2.0%; branch 2 at q = (1/9, 1/5, 1/9), ×4, 23 cm⁻¹, 2.1 km/s, 43 ps, 2.0%; branch 3 at q = (0, 0, 1/9), ×2, 20 cm⁻¹, 3.3 km/s, 22 ps, 1.9%. The modes nearest Γ also stand for the longer waves that the mesh misses, so their shares, and those of the lowest frequencies, depend on the mesh. The four-phonon rates are sampled at random, so the lifetime and share of a mode that is scattered mostly that way can be far off.", "It would be 28% higher without four-phonon scattering, the same with one isotope of each element, and the same by relaxation times, which treat every collision as resisting the flow. Tunnelling between modes gives 22% of it, or 0.24 W/(m K), which is left out of the shares of the heat above. Our own correction for the longest sound waves, which phono3py's mesh samples poorly, gives 10% of the conductivity. In grains of 100 nm, whose walls scatter every phonon, it is 0.91 W/(m K), or 81% as much. That includes 0.24 W/(m K) of tunnelling, which was calculated again with the walls' scattering added to the modes' widths. Of the heat in those grains, tunnelling aside, half is carried below 41 cm⁻¹ and nine tenths below 107, and the lowest three branches carry 77%. With tunnelling, the conductivity within such a grain is 1.04 W/(m K) along a, 0.98 along b and 0.75 along c. Tunnelling isn't calculated again for the mean values without four-phonon scattering and with one isotope of each element, but is held at 0.24 W/(m K).", "By the fitted force constants, the lowest optical mode at Γ is 73 cm⁻¹, with 77% of its kinetic energy on Se (56% on Se2 and 21% on Se1) and 23% on Ca; and the lowest mode of the waves that double the cell, at q = (0, 0, 1/2), is 28 cm⁻¹, moving the atoms mostly along b, with 55% of its kinetic energy on Se (38% on Se2 and 17% on Se1) and 35% on U. Under 40 cm⁻¹ the fit can be off by tens of cm⁻¹, and can hide a weak instability. A mode can be low because its atoms are heavy, so these shares needn't show which atom is held most loosely.", "At 300 K its phonons are strongly damped. Heat then also shifts their frequencies, which is left out, and can change the value by a third or more.", "A separate calculation of its harmonic spectrum, by frozen waves, found no imaginary mode at its own wavevectors.", "The remaining notes are on the crystal's structure and ground state.", "The ground state's band edges weren't searched for again with spin–orbit coupling, so its gap with that may be too wide."]}, "run_times": {"this_property": ["Drawing of randomly displaced supercells: 2 s on 4 vCPUs (Intel Xeon).", "r²SCAN single point, 62 runs (spin-polarised): from 31 s (72 atoms, 6 k-points) to 4.8 min (120 atoms, 8 k-points) on 16 vCPUs, summing to 1.9 h.", "PBEsol+U single point, 4 runs (24 atoms, spin-polarised): from 21 s (12 k-points, light settings) to 59 s (24 k-points) on 4 vCPUs (Intel Xeon), summing to 2.6 min.", "PBEsol+U single point, 2 runs (24 atoms, spin-polarised): 25 s (75 k-points) and 58 s (96 k-points) on 16 vCPUs.", "PBEsol+U search for the lowest filling of the orbitals, 2 runs (24 atoms, 9 k-points, spin-polarised, light settings): 14 to 31 s each on 4 vCPUs (Intel Xeon).", "PBEsol+U relaxation (24 atoms, 40 k-points, spin-polarised, 7 steps): 2.8 min on 16 vCPUs (Intel Xeon).", "PBEsol+U single point with band energies, 3 runs (24 atoms, 75 k-points, spin-polarised): from 50 s (bands at 27 k-points) to 89 s (bands at 110 k-points) on 16 vCPUs (Intel Xeon), summing to 3.8 min.", "PBEsol+U DFPT permittivity and Born charges with their ground state (24 atoms, 75 k-points, 288-point k-mesh for the field's response in a reduced basis, spin-polarised): 16 min on 32 vCPUs (Intel Xeon).", "phono3py and FourPhonon, phonon Boltzmann transport with three-phonon scattering and randomly sampled four-phonon processes, after a fit of force constants to given forces (12 atoms, 810 three-phonon q-points): 7.2 min on 16 vCPUs (Intel Xeon).", "Together these used 44 vCPU-hours."]}}